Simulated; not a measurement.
{"material": "amorphous Si₇₉Al₂₁ oxide", "family": "silicate glasses and oxynitrides", "design": {"base": "Si", "second": "Al", "second_percent": 21, "third": null, "third_percent": 0, "fourth": null, "fourth_percent": 0, "nitrogen": 0}, "nominal_atomic_percent": {"Al": 7.25, "O": 65.46, "Si": 27.29}, "method": "One cell of this glass, which learned potentials quenched from the melt and DFT then relaxed. One cell's values scatter about the glass's. Springs kept the hot anions from pairing. So fast a quench leaves more disorder than a real glass has, and the composition may really crystallise or unmix. VASP then calculated the cells in r²SCAN+rVV10 at one k-point, without spin. A cell counts as relaxed if no force is over 0.15 eV/Å. A learned potential proposes how the ions follow a strain or a field, and directions in which it slides are pinned. That can leave one cell's modulus a fifth too high. The moduli are Voigt's averages, an upper bound. Neighbours are counted within 1.32 times the cation's usual distance to its three nearest anions, and their means are over the cations. The mean bond length averages each kind of bond's median. The formation energy is from the elements' crystals and molecules, whose runs had their own cutoff and k-meshes, with no correction. The electrons' responses are plain r²SCAN's. The spectrum is of independent electrons on a finer mesh, with the empty bands raised by HSE06's shift. Tauc's line is fitted where α is 30,000 to 200,000 per cm, and no gap is given where it ends well below the cells' lowest transitions. The index is at 633 nm, from ε∞ in a finite field, with that spectrum's dispersion.", "check_against_measurements": {"summary": "Against measurements on dense films and bulk glasses of oxides and oxynitrides, this method's mean error, and its root-mean-square error in a change, were: density 1% low and 5% (45 cases); Young's modulus 18% low and 21% (29 cases); index 1% high and 3% (34 cases); dielectric constant κ 3% low and 37% (76 cases); Tauc gap 13% low and 23% (31 cases, and 1 with no value). Over amorphous materials of all sorts, they were 1% high and 2% for 50 bond lengths, and 1% high and 13% for 53 coordination numbers. No formation energy or thermal conductivity was compared.", "properties": {"density": {"bar": "met", "least_change_taken_as_resolved": "12%"}, "Young's modulus": {"bar": "missed, with an error in a change of 21% (23% among films), against a bar of 11% and 64% for predicting no change", "least_change_taken_as_resolved": "26%"}, "refractive index": {"bar": "missed, with an error in a change of 4.1% among films, against a bar of 3.5% and 19% for predicting no change", "least_change_taken_as_resolved": "7%"}, "dielectric constant κ": {"bar": "missed, with an error in a change of 37% (45% among films), against a bar of 15% and 90% for predicting no change", "least_change_taken_as_resolved": "45%"}, "Tauc gap": {"bar": "missed, with an error in a change of 23%, against a bar of 9% and 39% for predicting no change", "least_change_taken_as_resolved": "26%"}, "mean bond length": {"bar": "missed, with an error in a change of 2.7% among films, against a bar of 2% and 22% for predicting no change", "least_change_taken_as_resolved": "4%"}, "mean coordination number": {"bar": "missed, with an error in a change of 13% (15% among films), against a bar of 10% and 69% for predicting no change", "least_change_taken_as_resolved": "17%"}}}, "atoms_in_the_cell": {"Al": 8, "O": 66, "Si": 27}, "density_g_per_cm3": 2.488, "youngs_modulus_gpa": 84.582, "mean_coordination": 4.057, "mean_bond_length_angstrom": 1.66, "formation_energy_ev_per_atom": -3.006, "static_dielectric_constant": 4.731, "refractive_index": 1.524, "tauc_gap_ev": 6.941, "bulk_modulus_gpa": 49.891, "shear_modulus_gpa": 34.738, "electronic_dielectric_constant": 2.296, "hse06_gap_between_levels_at_gamma_ev": 6.005, "failures": [], "structure_from_the_learned_potential": {"cubic_cell_side_angstrom": 11.099, "positions_angstrom": {"Al": [[5.394, 9.706, 4.214], [2.216, 9.36, 7.639], [7.399, 9.46, 6.836], [9.647, 10.133, 5.552], [6.325, 6.175, 2.441], [4.128, 8.025, 9.831], [7.85, 7.751, 4.239], [0.858, 3.977, 6.426]], "O": [[0.088, 10.755, 2.642], [4.515, 2.533, 2.732], [2.551, 3.638, 6.415], [11.068, 2.501, 6.367], [9.651, 6.423, 0.897], [0.565, 8.23, 2.826], [6.973, 9.037, 8.461], [5.714, 9.148, 2.585], [1.695, 4.302, 10.804], [5.266, 4.202, 4.735], [6.933, 2.379, 3.781], [9.456, 8.665, 9.305], [0.737, 1.901, 3.884], [4.144, 8.828, 4.922], [9.001, 4.942, 7.062], [3.323, 6.336, 10.465], [9.838, 5.132, 9.74], [9.244, 8.842, 6.735], [4.867, 9.141, 0.032], [6.292, 6.576, 4.206], [4.687, 0.182, 9.498], [3.103, 8.523, 1.896], [5.133, 6.897, 1.419], [8.291, 11.001, 6.442], [6.892, 10.968, 10.847], [7.885, 1.195, 8.737], [7.077, 4.176, 8.789], [3.284, 10.759, 7.277], [1.755, 6.302, 1.512], [0.463, 9.555, 7.873], [9.854, 3.693, 0.836], [6.907, 9.058, 5.158], [7.787, 7.303, 2.429], [4.87, 0.215, 3.839], [5.25, 6.853, 9.177], [11.065, 2.498, 9.917], [0.734, 4.559, 8.319], [6.264, 4.479, 2.339], [10.745, 6.966, 7.81], [2.574, 0.72, 2.474], [9.405, 9.242, 4.009], [9.322, 1.577, 4.554], [6.514, 5.597, 6.647], [2.366, 2.596, 8.85], [4.702, 0.429, 1.118], [5.204, 4.486, 10.602], [7.681, 4.978, 0.114], [9.569, 9.005, 1.453], [2.879, 8.835, 9.141], [7.664, 7.97, 10.966], [2.224, 8.057, 6.465], [2.526, 6.968, 3.982], [7.514, 2.387, 6.341], [0.801, 6.615, 10.097], [6.892, 2.469, 10.795], [7.916, 6.647, 8.658], [11.08, 5.128, 5.505], [11.061, 11.059, 5.507], [4.497, 2.079, 7.596], [8.693, 4.134, 4.648], [0.442, 1.737, 1.248], [9.168, 1.222, 0.015], [4.178, 6.358, 5.85], [3.936, 4.631, 8.352], [6.003, 0.135, 7.168], [8.96, 6.699, 5.009]], "Si": [[1.858, 5.898, 11.079], [10.874, 1.511, 5.139], [3.235, 7.594, 5.34], [8.68, 7.719, 1.107], [1.992, 7.52, 2.587], [1.0, 0.994, 2.575], [1.197, 3.424, 9.522], [9.287, 5.04, 0.159], [9.484, 5.282, 5.519], [6.715, 3.999, 10.362], [4.492, 5.496, 9.572], [4.183, 0.947, 2.598], [10.39, 2.256, 0.276], [7.617, 5.335, 7.783], [11.014, 5.898, 8.944], [5.533, 5.666, 5.374], [5.72, 3.395, 3.38], [10.491, 9.325, 2.753], [4.498, 0.462, 7.883], [7.74, 1.16, 10.357], [8.133, 2.638, 4.822], [4.706, 8.422, 1.607], [7.925, 8.09, 9.359], [7.405, 1.047, 7.204], [10.354, 8.556, 7.949], [5.271, 10.807, 10.917], [3.376, 3.234, 7.711]]}}, "structure_relaxed_by_dft": {"cubic_cell_side_angstrom": 11.066, "positions_angstrom": {"Al": [[5.385, 9.684, 4.202], [2.197, 9.347, 7.61], [7.331, 9.476, 6.832], [9.61, 10.107, 5.546], [6.301, 6.169, 2.446], [4.133, 7.998, 9.789], [7.831, 7.746, 4.236], [0.872, 3.971, 6.389]], "O": [[0.07, 10.736, 2.645], [4.482, 2.536, 2.725], [2.561, 3.616, 6.363], [11.043, 2.496, 6.361], [9.63, 6.409, 0.901], [0.55, 8.208, 2.826], [6.919, 9.006, 8.448], [5.699, 9.136, 2.569], [1.695, 4.284, 10.747], [5.248, 4.184, 4.73], [6.914, 2.367, 3.753], [9.412, 8.639, 9.296], [0.742, 1.905, 3.878], [4.14, 8.788, 4.895], [8.99, 4.903, 7.043], [3.313, 6.322, 10.421], [9.812, 5.103, 9.707], [9.193, 8.83, 6.731], [4.845, 9.112, 0.028], [6.263, 6.57, 4.207], [4.681, 0.194, 9.466], [3.08, 8.508, 1.892], [5.101, 6.873, 1.422], [8.279, 10.989, 6.43], [6.882, 10.904, 10.822], [7.86, 1.202, 8.721], [7.062, 4.141, 8.774], [3.273, 10.736, 7.235], [1.744, 6.282, 1.502], [0.456, 9.538, 7.876], [9.84, 3.676, 0.833], [6.883, 9.051, 5.147], [7.762, 7.284, 2.435], [4.864, 0.226, 3.841], [5.257, 6.824, 9.15], [11.029, 2.482, 9.867], [0.74, 4.544, 8.268], [6.243, 4.475, 2.333], [10.699, 6.952, 7.773], [2.568, 0.683, 2.481], [9.361, 9.213, 4.004], [9.297, 1.564, 4.549], [6.495, 5.566, 6.639], [2.372, 2.576, 8.797], [4.691, 0.435, 1.113], [5.175, 4.455, 10.581], [7.658, 4.961, 0.125], [9.528, 8.994, 1.439], [2.897, 8.813, 9.084], [7.615, 7.929, 10.943], [2.188, 8.053, 6.429], [2.516, 6.934, 3.969], [7.483, 2.404, 6.317], [0.796, 6.598, 10.051], [6.864, 2.442, 10.788], [7.901, 6.618, 8.631], [11.062, 5.121, 5.468], [11.041, 11.013, 5.503], [4.519, 2.074, 7.561], [8.676, 4.127, 4.616], [0.471, 1.734, 1.234], [9.156, 1.196, 0.022], [4.153, 6.338, 5.855], [3.931, 4.615, 8.317], [6.003, 0.112, 7.142], [8.922, 6.685, 5.014]], "Si": [[1.85, 5.879, 11.035], [10.853, 1.501, 5.134], [3.215, 7.569, 5.323], [8.647, 7.697, 1.107], [1.974, 7.496, 2.578], [1.002, 0.993, 2.57], [1.198, 3.403, 9.467], [9.266, 5.023, 0.163], [9.464, 5.27, 5.499], [6.691, 3.974, 10.349], [4.485, 5.473, 9.544], [4.169, 0.946, 2.595], [10.373, 2.238, 0.269], [7.604, 5.298, 7.767], [10.975, 5.875, 8.898], [5.512, 5.65, 5.372], [5.697, 3.387, 3.367], [10.445, 9.306, 2.744], [4.492, 0.458, 7.851], [7.722, 1.141, 10.343], [8.11, 2.634, 4.796], [4.683, 8.402, 1.603], [7.881, 8.057, 9.336], [7.392, 1.067, 7.186], [10.309, 8.54, 7.936], [5.259, 10.77, 10.885], [3.386, 3.222, 7.663]]}}, "run_times": ["melt and quench on the learned potential PET-MAD-S 1.6, 6 runs (96 to 104 atoms): 3,146 to 3,720 s each on 4 vCPUs (Intel Xeon).", "r²SCAN+rVV10 relaxation in VASP, 6 runs (96 to 104 atoms): 225 to 421 s each on 16 vCPUs (AMD EPYC, Intel Xeon).", "r²SCAN response to a field in VASP, 4 runs (96 to 101 atoms): 660 to 1,147 s each on 16 vCPUs (AMD EPYC, Intel Xeon).", "r²SCAN response to a field in VASP (again, by damped steps, as the Born charges had missed their sum rule), 2 runs (96 to 101 atoms): 1,655 to 1,888 s each on 16 vCPUs (AMD EPYC, Intel Xeon).", "r²SCAN+rVV10 force constants in VASP, 4 runs (96 to 101 atoms): 421 to 666 s each on 16 vCPUs (AMD EPYC, Intel Xeon).", "r²SCAN+rVV10 elastic constants in VASP, 6 runs (96 to 104 atoms): 516 to 1,031 s each on 16 vCPUs (AMD EPYC, Intel Xeon).", "HSE06 levels in VASP, 4 runs (96 to 101 atoms): 112 to 126 s each on 16 vCPUs (AMD EPYC, Intel Xeon).", "r²SCAN optical spectrum in VASP, 4 runs (96 to 101 atoms): 396 to 727 s each on 16 vCPUs (AMD EPYC)."]}